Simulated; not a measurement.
{"formula": "Na3Sb", "space_group": "P6_3/mmc", "property": "the band gap as a Kohn–Sham gap plus an explicit derivative discontinuity", "method": {"name": "the GLLB-SC potential, starting from the crystal as relaxed in r²SCAN+rVV10", "program": "GPAW 26.7.0", "run_in": "GLLB-SC", "in_general": "Kuisma and colleagues' potential (2010) models exact exchange, and jumps when an electron is added. It runs self-consistently on the ground state's structure, in any antiferromagnetic order, without spin–orbit coupling. Against measured gaps (Tran and Blaha's list, 2017), at measured cells, ours err by 0.35 eV without bias for 29 common s–p semiconductors. They average 0.8 eV too high for 19 wide-gap insulators, and 0.9 too low for four copper(I) compounds. GPAW gives the levels and the discontinuity, and our own scripts find the band edges. Any check in JDFTx uses pseudopotentials from an atomic solver of our own, since it can't read GPAW's files."}, "values": {"band_gap_in_GLLB-SC_in_eV": 1.93, "excess_of_the_least_direct_gap_over_the_band_gap_in_GLLB-SC_in_eV": 0}, "structure": {"cell": {"a": 5.305, "c": 9.436}, "sites": [["Na", "2b", 0, 0, 0.25], ["Na", "4f", "1/3", "2/3", 0.5832], ["Sb", "2c", "1/3", "2/3", 0.25]], "relaxed_in": "r²SCAN+rVV10", "starting_structure": "a measured one from the Crystallography Open Database"}, "notes_on_the_results": {"notes": ["Band gap in GLLB-SC, by GPAW, on the structure that r²SCAN+rVV10 gave: 1.93 eV, direct, at Γ.", "The Kohn–Sham levels lie 1.19 eV apart, and the derivative discontinuity raises the empty ones by 0.75 eV.", "Band gap in r²SCAN+rVV10 itself, by our DFT code in the ground state: 0.98 eV, direct, at Γ."]}, "run_times": {"this_calculation": ["GPAW, GLLB-SC ground state and band-edge search (8 atoms, 108 k-points): 76 s on 16 vCPUs (AMD EPYC)."]}}